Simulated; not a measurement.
{"material": "rutile TiO₂ with 3 Ce for Ti in 8 formula units, with its cations in a quasi-random order, stress-free", "wanted": "its permittivity, soft modes and gap, as a capacitor's dielectric", "series": ["rutile TiO₂ with 3 M for Ti in 8 formula units, with its cations in a quasi-random order, stress-free: M changes", "rutile TiO₂ with n times 1 Ce for Ti, with its cations in a quasi-random order, stress-free: the share changes"], "method": "Plane-wave PAW DFT in VASP 6.6.1 (a patched build, r10 and r13), at 0 K and without spin, in a neutral periodic cell, Ti₅Ce₃O₁₆. It has a cutoff of 600 eV, mostly the GW potentials, a correction for Pulay stress, and 16 k-points, moved a quarter of a step off Γ. Its cations' order is the one in that cell whose pair correlations are nearest to a random alloy's. The learned potential PET-MAD searched for distortions from 34 shaken starts, and PBEsol relaxed its lowest 2 minima and went on from the lowest. As the cell repeats, its added Ce atoms form endless rows of sites under 4.7 Å apart. Each functional relaxed the atoms and the lattice itself, and went on downhill wherever a vibration at Γ was unstable, alone or with a strain, whose stiffness was taken from the learned potential. So only distortions with this cell's period were tried. Force constants are by central differences: along all 69 directions in PBEsol, and along the soft and polar ones (15 in r²SCAN+rVV10 and 19 in the LDA) in the others, with PBEsol's between the rest. Optical permittivities and Born charges are by perturbation theory, which VASP doesn't have for meta-GGAs. So each permittivity that is labelled r²SCAN+rVV10 has that functional's structure and forces, but PBEsol's optical part and Born charges on that structure. For fields of 1 MV/cm, the atoms are relaxed at fixed strain under the field's forces on their zero-field Born charges, with the symmetry that the field leaves. Gaps are on a finer mesh through Γ. A hybrid's is for the r²SCAN+rVV10 structure, as PBEsol's gap there plus the hybrid's change from it on a coarse mesh. The dielectric-dependent hybrid is PBE0 with its share of exact exchange set to 1 over PBEsol's mean optical permittivity there.", "definitions": "Permittivities are relative and at fixed strain, for one domain with classical ions at 0 K, and have no part from moving walls, hopping defects or carriers. a, b and c are the conventional axes of the ideal rutile structure, as this cell deforms them. Where it shears them, values along a, b and c are along the three perpendicular directions that lie nearest to them. A mean is a third of the trace. A numerical range is for every force constant being 0.1 eV/Å² stiffer or softer, and a permittivity is given as over a value where a direction that carries a dipole is too flat to resolve. The permittivity between two fields is the change in electric displacement over the change in field, each applied to the relaxed cell. An axis's soft mode is the lowest transverse vibration that gives at least a tenth of the ions' permittivity along it, or else the one that gives most. Where several give about a tenth, a slight change in the forces can change which that is. A negative frequency is an imaginary one. A polar distortion is one that allows a polarisation which the ions on their ideal sites wouldn't, and may be only a dopant's off-centring. Shifts are from the nearest ideal sites, less the anions' mean shift. Their polarisation has no part from the electrons, and includes that of the atoms that move around a dopant or vacancy, which isn't ferroelectricity. Space groups hold within 0.012 Å, and coordinations are Hoppe's effective ones. A cell's framework is the bonds of the cations on Ti's sites, up to 1.3 times each one's mean length. The cell counts as its phase while it keeps most of the ideal framework's bonds, gains few others, and keeps roughly its shape, so it may be tilted, distorted, or rebuilt around a dopant.", "known_errors": ["Against measurements, where the first method is judged by marks that were set beforehand. In these checks alone, a cell with any polar distortion counts as having a 1/ε of 0, since none of the measured crystals is ferroelectric.", "1/ε of rutile, anatase, SnO₂ and GeO₂ at room temperature, in r²SCAN+rVV10, PBEsol and the LDA: 7 values are off by a mean 27%, 31% and 21%, or with signs −23%, −31% and −19% (mark 20%). That misses.", "1/ε of rutile, titanates and BaZrO₃ under 50 K, in r²SCAN+rVV10, PBEsol and the LDA: 6 values are off by a mean 32%, 49% and 31%, or with signs −27%, −49% and −2.7% (mark 20%). That misses.", "1/ε between undoped oxides or their axes, in r²SCAN+rVV10, PBEsol and the LDA: 20 changes are off by 23%, 24% and 26% of their mean size (mark 50%); the sign is right in 20, 20 and 20 of 20 (mark 80%). That passes. Scored again afterwards, with each polar cell's own permittivity: 20 changes are off by 24%, 26% and 26% of their mean size; the sign is right in 20, 19 and 20 of 20.", "1/ε with doping or alloying, in rutile, perovskites and MgO, where Al in rutile has only a sign, in r²SCAN+rVV10, PBEsol and the LDA: 7 changes are off by 132%, 122% and 136% of their mean size (mark 50%); the sign is right in 8, 5 and 7 of 10 (mark 80%). That misses. Scored again afterwards, with each polar cell's own permittivity: 7 changes are off by 62%, 72% and 63% of their mean size; the sign is right in 8, 6 and 7 of 10.", "SrTiO₃'s permittivity between ±1 MV/cm at room temperature, from a fit that is probably extrapolated, and which of two directions in rutile a field lowers more, in r²SCAN+rVV10, PBEsol and the LDA: 1 value is off by 39%, 54% and 17%, or with signs 39%, 54% and 17% (mark 30%); the sign is right in 1, 1 and 1 of 1 (mark 100%). That misses.", "Undoped oxides' soft modes at room temperature, in r²SCAN+rVV10, PBEsol and the LDA: 11 values are off by a mean 17%, 27% and 15%, or with signs −14%, −27% and −9% (mark 15%). That misses.", "Undoped oxides' lattice constants at room temperature, in r²SCAN+rVV10, PBEsol and the LDA: 12 values are off by a mean 0.2%, 0.3% and 1.2%, or with signs −0.2%, −0.3% and −1.2% (mark 0.5%). That passes.", "Undoped oxides' optical permittivity, which for the first method is PBEsol's on its structure, in r²SCAN+rVV10, PBEsol and the LDA: 7 values are off by a mean 15%, 16% and 15%, or with signs 15%, 16% and 15% (mark 10%). That misses.", "Undoped oxides' gaps, mostly optical ones, in HSE06, the dielectric-dependent hybrid, r²SCAN+rVV10, PBEsol and the LDA: 18 values are off by a mean 8%, 6%, 29%, 42% and 40%, or with signs −2.6%, 3.0%, −29%, −42% and −40% (mark 10%); 11 changes are off by 38%, 20%, 38%, 48% and 43% of their mean size (mark 50%); the sign is right in 10, 11, 10, 9 and 10 of 11 (mark 80%). That passes.", "Undoped rutile TiO₂ is much too soft here. Its permittivity in r²SCAN+rVV10 is about 270 along a and 440 along c, against a measured 90 and 167 at room temperature, and 115 and 251 at 4 K (Samara and Peercy). So it probably turns polar too readily with strain or dopants. In PBEsol even the stress-free crystal distorts, by its vibration at (½, ½, ¼), which the real one doesn't.", "A ferroelectric cell's permittivity is that of one frozen domain. So a dopant or strain that makes it more polar can lower it here, and yet raise it at room temperature, by bringing the Curie point nearer. No such permittivity has a check against measurements.", "A finer k-mesh moved a soft mode's force constant by up to 0.1 eV/Å² in rutile, anatase and SrTiO₃, which is about 3% of a permittivity of 100, and 30% of one of 1,000. Equivalent axes can differ by as much. Four cases were repeated whole on finer meshes, which moved their gaps by under 1%.", "In the first 63 repeats in Quantum ESPRESSO, with other potentials, PBEsol's 1/ε differed by a median 3%. Soft crystals differed more: KTaO₃'s permittivity was about 330 here and 2,500 there, and BaO's 109 and 75.", "A doped cell is one arrangement, and not an average over them. So the arrangement, and the cell's shape, can decide the sign of a change, and of a trend with the share.", "The learned potential slightly favours polar forms. Of the first 135 cells that were searched again from another seed, two ended lower, by 1 and 4 meV per formula unit. "], "doubts": ["Some of these results are doubtful; see the notes after them."], "static_permittivity_along_a_b_c": {"r²SCAN+rVV10": [40.7, 40.7, 55.1], "PBEsol": [44.2, 44.2, 58.9], "LDA": [40.4, 40.4, 49.6]}, "mean_static_permittivity": {"r²SCAN+rVV10": 45.5, "PBEsol": 49.1, "LDA": 43.5}, "principal_static_permittivities": {"r²SCAN+rVV10": [30.0, 50.8, 55.9], "PBEsol": [28.6, 58.8, 59.9], "LDA": [29.9, 48.1, 52.4]}, "optical_permittivity_along_a_b_c": {"PBEsol on the r²SCAN+rVV10 structure": [6.21, 6.21, 7.68], "PBEsol": [6.03, 6.03, 7.55], "LDA": [6.42, 6.42, 7.86]}, "along c (the most polarisable axis in PBEsol)": {"static_permittivity's_numerical_range": {"r²SCAN+rVV10": [53.9, 56.5], "PBEsol": [57.4, 60.5], "LDA": [48.7, 50.9]}, "permittivity_between_fields_of_±1_MV_per_cm": {"r²SCAN+rVV10": 55.3, "PBEsol": 58.4, "LDA": 49.5}, "polarisation_gained_in_each_field_uC_per_cm2": {"r²SCAN+rVV10": [4.81, 4.81], "PBEsol": [5.08, 5.08], "LDA": [4.3, 4.3]}, "energy_stored_in_each_field_J_per_cm3": {"r²SCAN+rVV10": [2.4, 2.4], "PBEsol": [2.52, 2.52], "LDA": [2.15, 2.15]}}, "soft_mode_along_a_b_c_per_cm": {"r²SCAN+rVV10": [66, 66, 108], "PBEsol": [50, 50, 104], "LDA": [68, 68, 113]}, "its_share_of_the_ions'_permittivity": {"r²SCAN+rVV10": [0.13, 0.13, 0.2], "PBEsol": [0.11, 0.11, 0.27], "LDA": [0.11, 0.11, 0.13]}, "the_cell's_lowest_and_highest_optical_vibration_per_cm": {"PBEsol": [34, 780]}, "gap_eV": {"r²SCAN+rVV10": 2.0, "PBEsol": 1.83, "LDA": 1.8, "HSE06": 3.54, "dielectric-dependent hybrid": 3.24}, "dielectric-dependent_hybrid's_share_of_exact_exchange": 0.149, "space_group": {"r²SCAN+rVV10": "C2, with a polar distortion", "PBEsol": "C2, with a polar distortion", "LDA": "C2, with a polar distortion"}, "a_b_c_A": {"r²SCAN+rVV10": [4.855, 4.855, 3.184], "PBEsol": [4.882, 4.882, 3.177], "LDA": [4.781, 4.781, 3.152]}, "angles_deg": {"r²SCAN+rVV10": [89.7, 90.3, 86.8], "PBEsol": [89.8, 90.2, 86.2], "LDA": [89.8, 90.2, 87.1]}, "volume_per_formula_unit_A3": {"r²SCAN+rVV10": 37.46, "PBEsol": 37.78, "LDA": 35.98}, "mean_polar_shift_of_Ti_along_a_b_c_A": {"r²SCAN+rVV10": [0.169, 0.169, 0.0], "PBEsol": [0.176, 0.176, 0.0], "LDA": [0.16, 0.16, 0.0]}, "polarisation_of_the_ions'_shifts_by_formal_charges_uC_per_cm2": {"r²SCAN+rVV10": 16.3, "PBEsol": 20.9, "LDA": 11.8}, "what_explains_them_in_r²SCAN+rVV10": {"by_element": {"Ti": {"mean_bond_A": 1.932, "shortest_bond_A": 1.807, "coordination": 5.1, "largest_shift_A": 0.42, "mean_PBEsol_born_charge_along_a_b_c_e": [5.13, 5.13, 6.89]}, "Ce": {"mean_bond_A": 2.226, "shortest_bond_A": 2.15, "coordination": 5.9, "largest_shift_A": 0.3, "mean_PBEsol_born_charge_along_a_b_c_e": [5.44, 5.44, 6.75]}, "O": {"largest_shift_A": 0.4, "mean_PBEsol_born_charge_along_a_b_c_e": [-2.62, -2.62, -3.42]}}, "framework's_bonds": {"ideal": 48, "lost": 2, "new": 0}, "valence_edge": {"over_the_mean_potential_at_the_oxygen_cores_eV": 122.42, "elements'_shares": {"O": 0.97}}, "conduction_edge": {"over_the_mean_potential_at_the_oxygen_cores_eV": 124.42, "elements'_shares": {"Ce": 0.99}}}, "changes": {"from": "rutile TiO₂, stress-free", "1000 over the mean static permittivity": {"r²SCAN+rVV10": 18.9, "PBEsol": 18.3, "LDA": 18.9, "methods_agree_on_the_sign": "yes"}, "the permittivity between fields of ±1 MV/cm along the most polarisable axis": {"r²SCAN+rVV10": -248.7, "PBEsol": -356.6, "LDA": -222.5, "methods_agree_on_the_sign": "yes"}, "the gap, in eV": {"r²SCAN+rVV10": -0.21, "PBEsol": -0.04, "LDA": -0.04, "HSE06": 0.14, "dielectric-dependent hybrid": 0.24, "methods_agree_on_the_sign": "no"}}, "r²SCAN+rVV10_structure": {"cell_A": [[4.989, 4.99, 0.0], [4.717, -4.716, -0.026], [-4.837, -0.153, -6.355]], "fractional_positions": {"Ti": "0.4040 0.8750 0.7500; 0.1297 0.6490 0.2505; 0.6292 0.1010 0.2495; 0.0487 0.9998 0.9885; 0.8102 0.7502 0.5115", "Ce": "0.8322 0.3750 0.7500; 0.2225 0.2767 0.4771; 0.4954 0.4733 0.0229", "O": "0.3705 0.1570 0.7268; 0.3937 0.5930 0.7732; 0.0625 0.7379 0.5042; 0.4126 0.7331 0.4990; 0.0957 0.3000 0.1883; 0.1063 0.9159 0.2130; 0.1839 0.5235 0.0247; 0.8837 0.0515 0.7455; 0.8882 0.6985 0.7545; 0.5247 0.2201 0.4501; 0.9092 0.2265 0.4753; 0.6574 0.4500 0.3117; 0.3083 0.0121 0.9958; 0.6636 0.0169 0.0010; 0.6433 0.8341 0.2870; 0.8247 0.5299 0.0499"}}, "notes_on_the_results": {"doubts": ["In r²SCAN+rVV10, PBEsol and the LDA the cell is polar, so its permittivity may be a frozen ferroelectric's, and far from that at room temperature."]}, "run_times": ["a search with the learned potential PET-MAD, 4 runs (24 atoms): 75 to 183 s each on 16 vCPUs (AMD EPYC).", "PBEsol relaxation in VASP, 17 runs (24 atoms): 180 to 1,282 s each on 16 vCPUs (AMD EPYC, Intel Xeon).", "PBEsol forces on displaced atoms in VASP, 18 runs (24 atoms): 1,736 to 3,670 s each on 16 vCPUs (AMD EPYC, Intel Xeon).", "r²SCAN+rVV10 relaxation in VASP, 43 runs (24 atoms): 445 to 2,144 s each on 16 vCPUs (AMD EPYC, Intel Xeon).", "PBEsol permittivity and Born charges by perturbation theory in VASP, 4 runs (24 atoms): 643 to 3,106 s each on 16 vCPUs (AMD EPYC, Intel Xeon).", "r²SCAN+rVV10 forces on displaced atoms in VASP, 24 runs (24 atoms): 1,048 to 3,029 s each on 16 vCPUs (AMD EPYC, Intel Xeon).", "LDA relaxation in VASP, 12 runs (24 atoms): 210 to 1,305 s each on 16 vCPUs (AMD EPYC, Intel Xeon).", "LDA forces on displaced atoms in VASP, 4 runs (24 atoms): 553 to 1,350 s each on 16 vCPUs (AMD EPYC, Intel Xeon).", "r²SCAN+rVV10 relaxation under constant forces in VASP, 2 runs (24 atoms): 1,996 to 2,330 s each on 16 vCPUs (AMD EPYC, Intel Xeon).", "r²SCAN+rVV10 levels on a fine mesh in VASP (24 atoms): 1,009 s on 16 vCPUs (AMD EPYC).", "PBEsol relaxation under constant forces in VASP (24 atoms): 591 s on 16 vCPUs (AMD EPYC).", "PBEsol levels on a fine mesh in VASP, 6 runs (24 atoms): 433 to 1,836 s each on 16 vCPUs (AMD EPYC).", "LDA permittivity and Born charges by perturbation theory in VASP (24 atoms): 3,249 s on 16 vCPUs (AMD EPYC).", "LDA relaxation under constant forces in VASP (24 atoms): 700 s on 16 vCPUs (AMD EPYC).", "LDA levels on a fine mesh in VASP (24 atoms): 417 s on 16 vCPUs (Intel Xeon).", "HSE06 single point in VASP, 5 runs (24 atoms): 599 to 1,173 s each on 32 vCPUs (AMD EPYC, Intel Xeon).", "dielectric-dependent hybrid single point in VASP (24 atoms): 582 s on 32 vCPUs (AMD EPYC).", "a relaxation with the learned potential PET-MAD (24 atoms): 33 s on 8 vCPUs (Intel Xeon)."]}